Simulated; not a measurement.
{"formula": "C5H10N7NaO2", "space_group": "P-1", "property": "surface energy and band edges", "of": {"face": "(0 1 1)", "termination": "H (out of NaC3H2N), with H (out of CH2) at 0.54 Å, H (out of HN) at 0.63 Å, CO (out of CNO) at 0.93 Å, N at 1.06 Å, H at 1.46 Å, N (out of CNO) at 2.12 Å, N (out of HN) at 2.39 Å, CH (out of CH2) at 2.55 Å, NaC3HN (out of NaC3H2N) at 2.96 Å and HN at 3.13 Å beneath it as cut"}, "method": {"name": "r²SCAN+rVV10 on a slab, with HSE06 for the band edges that are marked so", "program": "dft", "known_error": "In our tests on ten faces, ionisation energies were on average 0.4 eV off in HSE06 and 0.8 in r²SCAN, and up to 1.1 and 1.7 too low (MgO), and seven faces' affinities 0.3 and 0.4 eV off on average, and up to 0.9 and 1.2; the surface energy is untested."}, "notes": ["Layers, chains or molecules can stay where the learned potential left them, with forces under the limit, so the outer atoms' moves are unsure.", "The cut isn't flat, but goes round some atoms.", "The cut breaks only hydrogen bonds, 7.3 H···N (1.80 to 1.90 Å) per nm², for the two new faces together.", "The slab is bare and stoichiometric. A learned potential (PET-OMat) chose its cut and starting positions, from which r²SCAN+rVV10 relaxed it, with its middle held. A reconstruction may have been missed.", "The remaining notes are on the crystal's structure and ground state.", "The gap in r²SCAN+rVV10 is typically 20 to 30% too narrow, by our tests."], "caution": "Some of these results are doubtful; see the notes after them.", "structure": {"cell": {"a": 6.919, "b": 8.124, "c": 8.423, "alpha": 92.73, "beta": 91.83, "gamma": 106.25}, "sites": [["Na", "2i", 0.1352, 0.0807, 0.1683], ["C", "2i", 0.1984, 0.5624, 0.6797], ["C", "2i", 0.2136, 0.3475, 0.8823], ["C", "2i", 0.25, 0.5137, 0.0864], ["C", "2i", 0.3953, 0.7599, 0.484], ["C", "2i", 0.4031, 0.676, 0.6363], ["O", "2i", 0.108, 0.1899, 0.4185], ["O", "2i", 0.2013, 0.9516, 0.9245], ["N", "2i", 0.2122, 0.5029, 0.8383], ["N", "2i", 0.2363, 0.6122, 0.9685], ["N", "2i", 0.2369, 0.349, 0.0395], ["N", "2i", 0.2374, 0.8051, 0.4249], ["N", "2i", 0.3004, 0.8854, 0.2929], ["N", "2i", 0.4477, 0.1908, 0.6083], ["N", "2i", 0.4881, 0.8877, 0.2735], ["H", "2i", -0.0154, 0.1799, 0.4772], ["H", "2i", 0.0851, 0.6326, 0.6789], ["H", "2i", 0.1466, 0.4491, 0.5979], ["H", "2i", 0.2094, 0.1768, 0.4972], ["H", "2i", 0.2009, 0.2409, 0.7975], ["H", "2i", 0.2182, 0.8393, 0.9482], ["H", "2i", 0.2679, 0.5618, 0.2092], ["H", "2i", 0.32, 1.0073, 0.8649], ["H", "2i", 0.4585, 0.776, 0.7319], ["H", "2i", 0.5122, 0.6014, 0.63]], "relaxed_in": "r²SCAN+rVV10", "starting_structure": "a measured one from the Crystallography Open Database", "slab": {"atoms": 150, "thickness_A": 16.7, "surface_cell": {"a": 6.92, "b": 11.98, "gamma": 99.6}}}, "values": {"surface_energy_J_per_m2": 0.22, "ionisation_energy_eV": 7.11, "electron_affinity_eV": 1.78, "ionisation_energy_hse06_eV": 7.62, "electron_affinity_hse06_eV": 1.27, "gap_at_face_eV": 5.34, "tensile_surface_stress_averaged_over_directions_N_per_m": 0.1, "outer_atoms_move_out_from_slab_middle_A": {"H": -0.17}}, "ground_state": {"method": "r²SCAN+rVV10", "program": "dft", "energy_above_hull_meV_per_atom": 188, "magnetic_order": "none"}, "notes_on_the_results": {"notes": ["Relaxing moves H atoms by up to 2.1 Å, so the values are of a face that has rearranged, and may no longer end as it was cut.", "Another cut of this face gives 0.2 J/m².", "The remaining notes are on the crystal's structure and ground state.", "Its volume ends 5% smaller than in the measured structure from which it began. The calculation leaves out thermal and zero-point expansion."]}, "run_times": {"this_property": ["The learned potential PET-OMat, first guess at the structure, which DFT may not use (50 atoms): 22 s on 4 vCPUs (Intel Xeon).", "The learned potential PET-OMat, screening and relaxations of candidate slabs, 5 runs: from 8 s (at most 128 atoms) to 12 min (at most 200 atoms, 8 faces) on 16 vCPUs, summing to 39 min.", "r²SCAN+rVV10 relaxation in a fixed cell, 12 runs (cell with vacuum): from 37 s (100 atoms, 6 k-points, 11 steps) to 3.7 min (100 atoms, 6 k-points, 18 steps) on 16 vCPUs, summing to 15 min.", "r²SCAN+rVV10 single point, 21 runs: from 7 s (50 atoms, 36 k-points) to 1.7 min (200 atoms, 6 k-points, cell with vacuum) on 16 vCPUs, summing to 10 min.", "r²SCAN+rVV10 single point with band energies, 8 runs: from 6 s (50 atoms, 12 k-points, bands at 1 k-point) to 2.6 min (150 atoms, 9 k-points, bands at 20 k-points, cell with vacuum) on 16 vCPUs, summing to 9.9 min.", "HSE06 single point with band energies (50 atoms, 12 k-points, bands at 4 k-points): 19 s on 16 vCPUs (Intel Xeon).", "HSE06 single point, 6 runs (4 k-points, cell with vacuum): from 58 s (100 atoms) to 4.2 min (150 atoms) on 16 vCPUs, summing to 11 min.", "Together these used 23 vCPU-hours.", "These runs were for 6 cuts of its faces together."]}}